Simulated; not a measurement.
{"formula": "LaRh3Bi2", "space_group": "P2_1/m", "property": "relaxed structure and formation energy", "method": {"name": "r²SCAN", "program": "dft", "known_error": "On compounds other than oxides and halides in our tests, it missed measured formation enthalpies by 0.06 eV per atom and volumes by 1.6% on average. Its competing phases and elements may have used any of our builds. Put on one zero, their energies agreed within 0.13 meV per atom in nine of ten, but about one magnetic run in fifty ended in another state."}, "notes": ["A learned potential took the relaxation's first steps, and DFT finished it. No distortion of lower symmetry was looked for, except any that an order of spins or orbitals brings, so the crystal may be unstable against one.", "The values with spin–orbit coupling rest on a further run, with no atom moved. All the others leave it out. In our tests on four compounds of Pb, formation energies lay 0.12 eV per atom below measured enthalpies on average without the coupling, and 0.03 below with it.", "The hull is built from a list of measured and predicted phases of these elements, in the same method. Most of those were relaxed by a learned potential and then loosely by DFT, which in a few left the potential's cell as it was.", "In our tests the cohesive energies of 22 transition metals missed by 0.4 eV per atom on average, and a compound carries its elements' errors in proportion.", "Without spin–orbit coupling, which lowers free atoms of Tl, Pb, Bi and Po, the cohesive energy is too high.", "The states at the Fermi level are averaged over about 0.1 eV.", "A label such as Rh1 counts that element's sites, in the structure's order.", "The formation energy is relative to double hcp La, fcc Rh and rhombohedral Bi.", "Our list of phases has no other structure of this formula, so none was compared."], "values": {"formation_energy_eV_per_atom": -0.45, "energy_above_hull_meV_per_atom": 68, "cohesive_energy_eV_per_atom": 4.59, "band_gap_eV": 0.0, "states_at_fermi_level_per_eV_per_atom": 0.58, "unenhanced_sommerfeld_coefficient_mJ_per_K2_per_mol_of_atoms": 1.36, "density_g_per_cm3": 10.93, "volume_Å3_per_atom": 21.92, "magnetic_order": "none", "formation_energy_with_spin_orbit_eV_per_atom": -0.402, "band_gap_with_spin_orbit_eV": 0.0, "states_at_fermi_level_with_spin_orbit_per_eV_per_atom": 0.59, "dimensions_of_bonding": 3, "is_polar": false, "nearest_neighbours_Å": {"La–Rh": 2.63, "Rh–Bi": 2.74, "Rh–Rh": 2.75}, "neighbours": {"La": "6 Rh (2 at 2.63, 1 at 2.96 and 3 at 3.45 to 3.59 Å, the nearest two 160° apart) and 7 Bi at 3.60 to 3.71 Å [2 more Bi at 4.12 Å]", "Rh1": "2 Rh at 2.75 and 2.77 Å and 5 Bi (2 at 2.76, 2 at 2.77 and 1 at 2.83 Å)", "Rh2": "2 La at 2.63 Å, 3 Rh (1 at 2.75, 1 at 2.77 and 1 at 2.93 Å) and 3 Bi (1 at 2.76, 1 at 2.77 and 1 at 2.83 Å)", "Rh3": "4 Bi (1 at 2.74, 2 at 2.85 and 1 at 2.88 Å), 3 Rh (1 at 2.93 and 2 at 3.23 Å) and 4 La (1 at 2.96, 1 at 3.45 and 2 at 3.59 Å)", "Bi1": "7 Rh at 2.74 to 2.88 Å and 5 La (1 at 3.60, 2 at 3.62 and 2 at 3.71 Å)", "Bi2": "5 Rh (3 at 2.76 and 2 at 2.77 Å)"}, "shortest_distances_of_other_pairs_Å": {"Bi–Bi": 3.53}, "lowest_mixture_of_other_formulas": [{"formula": "La2Rh3Bi2", "space_group": "I2_13", "share_of_atoms": 0.583, "formation_energy_eV_per_atom": -0.778, "structure_is_from": "Alexandria"}, {"formula": "RhBi", "space_group": "P6_3/mmc", "share_of_atoms": 0.333, "formation_energy_eV_per_atom": -0.192, "structure_is_from": "the Materials Project"}, {"formula": "Rh", "share_of_atoms": 0.083}], "energy_above_that_mixture_meV_per_atom": 68}, "structure": {"cell": {"a": 4.788, "b": 5.175, "c": 10.617, "beta": 91.07}, "sites": [["La", "2e", 0.2407, 0.25, 0.2167], ["Rh", "2e", 0.2573, 0.25, 0.6116], ["Rh", "2e", 0.7656, 0.25, 0.7413], ["Rh", "2e", 0.8019, 0.25, 0.0169], ["Bi", "2e", 0.2783, 0.25, 0.8782], ["Bi", "2e", 0.752, 0.25, 0.4816]], "relaxed_in": "r²SCAN", "before_relaxation": {"source": "a calculated one from the Alexandria database", "space_group": "P2_1/m", "cell": {"a": 4.829, "b": 5.213, "c": 10.669, "beta": 90.81}, "sites": [["La", "2e", 0.2492, 0.25, 0.2125], ["Rh", "2e", 0.2593, 0.25, 0.6114], ["Rh", "2e", 0.7668, 0.25, 0.7404], ["Rh", "2e", 0.8011, 0.25, 0.0177], ["Bi", "2e", 0.2781, 0.25, 0.878], ["Bi", "2e", 0.7546, 0.25, 0.4791]]}}, "notes_on_the_results": {"notes": ["No lower state came from starting with parallel or opposed spins."]}, "run_times": {"relaxation_and_ground_state": ["The learned potential PET-MAD, first guess at the structure, which DFT may not use (12 atoms): 15 s on 4 vCPUs (AMD EPYC).", "r²SCAN single point, 2 runs (12 atoms): 24 s (40 k-points, spin-polarised) and 24 s (120 k-points, light settings) on 4 vCPUs (Intel Xeon).", "r²SCAN single point, 9 runs: from 12 s (12 atoms, 120 k-points, spin-polarised, light settings) to 45 s (24 atoms, 60 k-points, spin-polarised, light settings) on 16 vCPUs (Intel Xeon), summing to 3.7 min.", "r²SCAN relaxation (12 atoms, 144 k-points, 7 steps): 35 s on 16 vCPUs (Intel Xeon).", "r²SCAN single point with band energies (12 atoms, 160 k-points, bands at 250 k-points): 44 s on 16 vCPUs (Intel Xeon).", "r²SCAN single point with density of states (12 atoms, 64 k-points, 512-point k-mesh for the density of states): 19 s on 16 vCPUs (Intel Xeon).", "r²SCAN+SOC single point with density of states (12 atoms, 64 k-points, 512-point k-mesh for the density of states): 57 s on 16 vCPUs (Intel Xeon).", "Together these used 1.7 vCPU-hours."]}}